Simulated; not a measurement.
{"formula": "KSm(SO4)2·H2O", "space_group": "P2_1/c", "property": "refractive index and optical absorption", "method": {"name": "r²SCAN by independent particles, moved to HSE06's gap, without excitons, local fields, phonons or spin–orbit coupling", "program": "our DFT code", "known_error": "We have no test with 4f electrons held in the core, and in our tests on 54 other crystals with direct gaps over 1.2 eV, it missed the refractive index measured below the gap by 3% on average."}, "notes": ["The 4f electrons of Sm are held in the core, so every transition from or to them is missing, and the real crystal can absorb light below these onsets.", "The onsets share the error of HSE06's gap. In our tests on 19 crystals other than halides to which it gave over 6 eV, HSE06 missed the measured gap, mostly an edge of absorption, by 0.65 eV on average, and was usually too narrow.", "The remaining notes are on the crystal's structure and ground state.", "Sm is calculated as trivalent, with its 4f electrons held in the core, so their moment and levels are left out. Its PAW file is pslibrary's, regenerated with an added f projector that was set by agreement with VASP.", "Sm's empty 4f level may really lie below the conduction band, and narrow the gap.", "The gap in r²SCAN is usually too narrow, unless a real 4f level lies inside it."], "structure": {"cell": {"a": 9.995, "b": 8.466, "c": 10.274, "beta": 118.54}, "sites": [["K", "4e", 0.2144, 0.1863, 0.1907], ["Sm", "4e", 0.265, 0.658, 0.033], ["H", "4e", 0.2765, 0.5166, 0.4301], ["H", "4e", 0.4064, 0.5018, 0.5923], ["S", "4e", 0.0499, 0.6307, 0.1766], ["S", "4e", 0.4794, 0.6832, 0.8896], ["O", "4e", 0.0539, 0.7447, 0.0683], ["O", "4e", 0.0695, 0.7124, 0.3111], ["O", "4e", 0.0988, 0.0502, 0.3896], ["O", "4e", 0.1774, 0.5185, 0.2129], ["O", "4e", 0.3048, 0.545, 0.5321], ["O", "4e", 0.3309, 0.6013, 0.8359], ["O", "4e", 0.4049, 0.079, 0.6143], ["O", "4e", 0.4603, 0.6813, 0.2904], ["O", "4e", 0.476, 0.2612, 0.959]], "relaxed_in": "r²SCAN", "starting_structure": "a calculated one from the Materials Project"}, "values": {"refractive_index_at_long_wavelengths": 1.6, "electronic_permittivity": 2.56, "refractive_index_at_589_nm": 1.61, "refractive_index_at_589_nm_by_polarisation": {"along b": 1.59, "at 53° from c": 1.61, "at 24° from a": 1.63}, "birefringence_at_long_wavelengths": 0.037, "birefringence_at_589_nm": 0.039, "abbe_number": 75, "onset_of_direct_absorption_at_1_per_μm_eV": 7.97, "onset_above_band_gap_eV": 0.43, "onset_of_direct_absorption_at_10_per_μm_eV": 8.11, "direct_absorption_at_589_nm_per_μm": 0, "efficiency_of_an_ideal_solar_cell_0.5_μm_thick_by_direct_absorption_percent": 0.0}, "measured": ["Measured: refractive index 1.578 (single crystal, at 591 nm, middle principal value, 298 K).", "Measured: refractive index 1.604 (single crystal, at 488 nm, greatest principal value, 298 K)."], "ground_state": {"method": "r²SCAN", "program": "our DFT code", "energy_above_hull_meV_per_atom": 2, "magnetic_order_without_4f_moments": "none"}, "notes_on_the_results": {"notes": ["Every transition is moved up by 1.16 eV, which makes the least direct gap 7.53 eV, as in HSE06. That is also its band gap.", "The transition across r²SCAN's least direct gap, at Γ, is forbidden or nearly so: its Kane energy 2|p|²/m is under 0.01 eV. The first transition at that point whose mean Kane energy is 1 eV or more lies 0.98 eV higher.", "Direct absorption that is under 1 per μm, but can still matter in a thick piece, begins at the least direct gap of 7.53 eV.", "The polarisations' onsets lie close together: their spread, from where one reaches 1 per μm to where all do, is 0.01 eV.", "Up to 15 eV, the mean ε₂, smoothed by 0.1 eV, has peaks of 1.9 at 8.7 eV, 3.4 at 11.8 eV and 2.6 at 14.1 eV."]}, "run_times": {"this_property": ["Our DFT code, HSE06 single point with band energies (60 atoms, 8 k-points, bands at 4 k-points): 5.7 min on 32 vCPUs (AMD EPYC).", "Our DFT code, r²SCAN single point with independent-particle optics (60 atoms, 30 k-points, 375 bands, k·p interpolation between the k-points): 76 s on 16 vCPUs (AMD EPYC).", "Our DFT code, r²SCAN single point with independent-particle optics (60 atoms, 30 k-points, 1 k-point for the optics, 137 empty bands): 43 s on 16 vCPUs (AMD EPYC).", "Together these used 3.6 vCPU-hours."]}}